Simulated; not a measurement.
{"formula": "CaAg2GaAl", "space_group": "Imm2", "property": "relaxed structure and formation energy", "method": {"name": "r²SCAN", "program": "dft", "known_error": "On alloys and other crystals with few anions or none in our tests, it missed measured formation enthalpies by 0.05 eV per atom and volumes by 1.5% on average. Its competing phases and elements may have used any of our builds. Put on one zero, their energies agreed within 0.13 meV per atom in nine of ten, but about one magnetic run in fifty ended in another state."}, "notes": ["A learned potential took the relaxation's first steps, and DFT finished it. No distortion of lower symmetry was looked for, except any that an order of spins or orbitals brings, so the crystal may be unstable against one.", "The hull is built from a list of measured and predicted phases of these elements, in the same method. Most of those were relaxed by a learned potential and then loosely by DFT, which in a few left the potential's cell as it was.", "In our tests the cohesive energies of 22 transition metals missed by 0.4 eV per atom on average, and a compound carries its elements' errors in proportion.", "The states at the Fermi level are averaged over about 0.1 eV.", "A label such as Ag1 counts that element's sites, in the structure's order.", "The formation energy is relative to fcc Ca, fcc Ag, α-Ga and fcc Al.", "Our list of phases has no other structure of this formula, so none was compared."], "values": {"formation_energy_eV_per_atom": -0.271, "energy_above_hull_meV_per_atom": 76, "cohesive_energy_eV_per_atom": 3.12, "band_gap_eV": 0.0, "states_at_fermi_level_per_eV_per_atom": 0.51, "unenhanced_sommerfeld_coefficient_mJ_per_K2_per_mol_of_atoms": 1.21, "density_g_per_cm3": 5.66, "volume_Å3_per_atom": 20.7, "magnetic_order": "none", "dimensions_of_bonding": 3, "is_polar": true, "nearest_neighbours_Å": {"Ag–Ga": 2.53, "Ga–Al": 2.63, "Ca–Ga": 3.26}, "neighbours": {"Ca": "4 Ga at 3.26 Å, 8 Ag (4 at 3.28, 2 at 3.37 and 2 at 3.76 Å) and 4 Al (2 at 3.56 and 2 at 3.57 Å)", "Ag1": "1 Ga at 2.53 Å, 2 Al at 2.69 Å, 2 Ag at 2.75 Å and 4 Ca at 3.28 Å", "Ag2": "2 Ga at 2.57 Å, 2 Ag at 2.75 Å, 4 Al at 3.02 Å and 4 Ca (2 at 3.37 and 2 at 3.76 Å)", "Ga": "3 Ag (1 at 2.53 and 2 at 2.57 Å), 2 Al at 2.63 Å and 4 Ca at 3.26 Å", "Al": "2 Ga at 2.63 Å, 6 Ag (2 at 2.69 and 4 at 3.02 Å) and 4 Ca (2 at 3.56 and 2 at 3.57 Å) [distorted cuboctahedron]"}, "lowest_mixture_of_other_formulas": [{"formula": "CaAg8Al4", "space_group": "I4/mmm", "share_of_atoms": 0.325, "formation_energy_eV_per_atom": -0.183, "structure_is_from": "OQMD"}, {"formula": "CaAg3Al2", "space_group": "Cmmm", "share_of_atoms": 0.3, "formation_energy_eV_per_atom": -0.275, "structure_is_by_analogy": true}, {"formula": "CaGa2", "space_group": "P6_3/mmc", "share_of_atoms": 0.225, "formation_energy_eV_per_atom": -0.601, "structure_is_from": "the Materials Project"}, {"formula": "CaAgGa", "space_group": "Imm2", "share_of_atoms": 0.15, "formation_energy_eV_per_atom": -0.464, "structure_is_by_analogy": true}], "energy_above_that_mixture_meV_per_atom": 76}, "structure": {"cell": {"a": 4.193, "b": 4.325, "c": 11.414}, "sites": [["Ca", "2a", 0, 0, 0], ["Ag", "2a", 0, 0, 0.3872], ["Ag", "2b", 0, 0.5, 0.731], ["Ga", "2a", 0, 0, 0.6089], ["Al", "2b", 0, 0.5, 0.2474]], "relaxed_in": "r²SCAN", "before_relaxation": {"source": "a calculated one from the Alexandria database", "space_group": "Imm2", "cell": {"a": 3.998, "b": 4.364, "c": 12.014}, "sites": [["Ca", "2a", 0, 0, 0], ["Ag", "2a", 0, 0, 0.3899], ["Ag", "2b", 0, 0.5, 0.7253], ["Ga", "2a", 0, 0, 0.6046], ["Al", "2b", 0, 0.5, 0.2538]]}}, "notes_on_the_results": {"notes": ["No lower state came from starting with parallel spins."]}, "run_times": {"relaxation_and_ground_state": ["The learned potential PET-MAD, first guess at the structure, which DFT may not use (5 atoms): 13 s on 4 vCPUs (AMD EPYC).", "r²SCAN single point, 5 runs (5 atoms): from 5 s (288 k-points, light settings) to 13 s (864 k-points) on 4 vCPUs, summing to 46 s.", "r²SCAN relaxation (5 atoms, 392 k-points, 7 steps): 17 s on 4 vCPUs (AMD EPYC).", "r²SCAN relaxation (5 atoms, 864 k-points, 5 steps): 13 s on 16 vCPUs (Intel Xeon).", "r²SCAN single point with band energies (5 atoms, 480 k-points, bands at 327 k-points): 34 s on 4 vCPUs (AMD EPYC).", "Together these used 11 vCPU-minutes."]}}